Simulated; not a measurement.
{"formula": "Si3N4", "space_group": "Fd-3m", "property": "sound speeds, the Debye temperature, and rough estimates of the thermal conductivity", "method": {"name": "Christoffel's equation for sound, starting from the crystal as relaxed in r²SCAN+D3", "program": "dft", "run_in": "r²SCAN+D3", "by_quantity": ["Debye temperature, longitudinal speed of sound, transverse speed of sound: r²SCAN+D3, from the elastic constants"], "in_general": "The elastic constants, from strained cells in the ground state's own method, give the speeds and the Debye temperature. Cahill's model gives the conductivity of a glass, and Slack's formula a rough one for the crystal, with no scattering calculated and the anharmonicity guessed from Poisson's ratio. In our test on 51 measured crystals, with r²SCAN's elastic constants, Slack's was typically off by a factor of 2.6, either way. The ground state's own program gives the stresses. Our own scripts fit the elastic constants to them, and apply the published formulas."}, "structure": {"origin_choice": 2, "cell": {"a": 7.706}, "sites": [["Si", "8a", 0.125, 0.125, 0.125], ["Si", "16d", 0.5, 0.5, 0.5], ["N", "32e", 0.2574, 0.2574, 0.2574]], "relaxed_in": "r²SCAN+D3", "starting_structure": "a calculated one from the Open Quantum Materials Database"}, "values": {"longitudinal_sound_speed_of_a_polycrystal_in_km/s": 13.11, "shear_sound_speed_of_a_polycrystal_in_km/s": 8.27, "Debye_mean_of_the_sound_speeds_in_km/s": 9.01, "highest_sound_speed_in_any_direction_in_km/s": 14.14, "lowest_sound_speed_in_any_direction_in_km/s": 6.76, "acoustic_impedance_of_a_polycrystal_in_MRayl": 53.4, "Debye_temperature_from_the_elastic_constants_in_K": 1331, "least_lattice_thermal_conductivity_at_300_K_by_Cahill's_model_in_W/(m_K)": 1.84, "lattice_thermal_conductivity_at_300_K_by_Slack's_formula_in_W/(m_K)": 132.3}, "notes_on_the_results": {"notes": ["Sound, from the elastic constants by the DFT code's r²SCAN+D3: in a polycrystal 13.11 km/s lengthwise and 8.27 in shear, from a bulk modulus of 328 GPa, a shear modulus of 279 GPa and a density of 4.07 g/cm³. Its acoustic impedance is 53.4 MRayl.", "The three waves' speeds in km/s are 11.90, 9.47 and 9.47 along a. Over all directions they range from 6.76 to 14.14.", "Debye temperature: 1331 K, from a mean speed of 9.01 km/s, which is over the single crystal's directions and weights the slowest waves most.", "Cahill's model gives 1.84 W/(m K) at 300 K for the conductivity that its lattice would have as a glass, which is roughly the least that it could have.", "Slack's formula gives 130 W/(m K) at 300 K, for 14 atoms in the primitive cell and a Grüneisen parameter of 1.17, which is only guessed from Poisson's ratio, 0.17. No scattering of phonons was calculated."]}, "run_times": {"this_calculation": ["r²SCAN+D3 relaxation in a fixed cell for the elastic constants, 2 runs (14 atoms, 6×6×6 k-mesh): 5 s (4 steps) and 6 s (3 steps) on 16 vCPUs (AMD EPYC)."]}}